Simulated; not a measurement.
{"formula": "NaTi2I6", "space_group": "C2", "property": "band gap", "method": {"name": "HSE06, without phonons or spin–orbit coupling, but for the values that name the coupling", "program": "dft", "known_error": "In our tests on 44 magnetic insulators of 3d metals, HSE06 missed the measured gap, mostly an edge of absorption, by 0.7 eV on average, and was usually too wide."}, "notes": ["The least direct gap is taken within one spin.", "HSE06 can hold up moments and open a false gap in a compound that is really a metal, as many with one d electron or a mixed valence are.", "That is with the moments along c, and is only an estimate, since a magnet's band edges may be other states in the two methods.", "Coordinates of k are in the reciprocal axes of the conventional cell.", "The remaining notes are on the crystal's structure and ground state.", "The crystal's structure is within 0.1 Å of space group P312.", "r²SCAN+U+rVV10 can choose the wrong magnetic order, or give one to a crystal that really has none.", "With a U, an order of the d orbitals can distort a crystal far more than it really does."], "caution": "The crystal's structure or ground state is in some doubt; see the notes after the results.", "structure": {"cell": {"a": 7.307, "b": 12.577, "c": 6.946, "beta": 90.35}, "sites": [["Na", "2a", 0, 0, 0], ["Ti", "2b", 0, 0.3359, 0.5], ["Ti", "2b", 0, 0.6639, 0.5], ["I", "4c", 0.1429, 0.4959, 0.7432], ["I", "4c", 0.1713, 0.1789, 0.7345], ["I", "4c", 0.1809, 0.8271, 0.7328]], "relaxed_in": "r²SCAN+U+rVV10 (U = 1.4 eV on Ti)", "starting_structure": "a calculated one from the Alexandria database"}, "values": {"band_gap_eV": 0.99, "gap_type": "indirect", "valence_top_at": "zone-boundary point k = (0.5, 0.5, 0)", "conduction_bottom_at": "zone-boundary point k = (0, 1, 0)", "least_direct_gap_eV": 1.05, "least_direct_gap_at": "zone-boundary point k = (0, 1, 0)", "band_gap_with_spin_orbit_eV": 1.0, "sizes_of_the_largest_moments_within_atomic_spheres_μB": {"Ti": 1.65}}, "ground_state": {"method": "r²SCAN+U+rVV10", "program": "dft", "energy_above_hull_meV_per_atom": 33, "band_gap_eV": 0.47, "band_gap_with_spin_orbit_eV": 0.48, "magnetic_order": "ferromagnetic", "kind_of_order_is_decided_in_this_method": false}, "notes_on_the_results": {"notes": ["Both edges belong to the majority spin.", "The gap with spin–orbit coupling is HSE06's, plus the 0.01 eV that the coupling adds to the gap in r²SCAN+U+rVV10 on this structure.", "The remaining notes are on the crystal's structure and ground state.", "The crystal's relaxation began in space group P-31m with 9 atoms in the primitive cell, and didn't keep that symmetry.", "The magnetic order is undecided, since the lowest states are too close to rank with confidence."]}, "run_times": {"this_property": ["HSE06 single point with band energies, 2 runs (9 atoms, 3×3×3 k-mesh, bands at 6 k-points, spin-polarised): 2.0 to 2.3 min each on 16 vCPUs (Intel Xeon).", "PBEsol+U single point, 2 runs (9 atoms, 8 k-points, spin-polarised): 17 s each on 4 vCPUs (Intel Xeon).", "PBEsol+U search for the lowest filling of the orbitals (9 atoms, 8 k-points, spin-polarised, light settings): 3.8 min on 4 vCPUs (Intel Xeon).", "Together these used 86 vCPU-minutes."]}}